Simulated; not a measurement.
{"formula": "CsKMoF6", "space_group": "P-31c", "property": "band gap", "method": {"name": "HSE06, without phonons or spin–orbit coupling", "program": "dft", "known_error": "In our one test on a magnet of a 4d or 5d metal HSE06's gap was about 2 eV wider than the measured one, and in 44 magnetic insulators of 3d metals it missed by 0.7 eV on average."}, "notes": ["An atomic sphere holds only a third to three quarters of a 4d or 5d ion's spin.", "The remaining notes are on the crystal's structure and ground state.", "The gap in r²SCAN+U may be too narrow, but a U on Mo or W can also open a gap in a crystal that is really a metal.", "r²SCAN+U can choose the wrong magnetic order, or give one to a crystal that really has none."], "caution": "The crystal's structure or ground state is in some doubt; see the notes after the results.", "values": {"band_gap_eV": 2.3, "gap_type": "direct", "valence_top_at": "Γ", "conduction_bottom_at": "Γ", "least_direct_gap_eV": 2.3, "sizes_of_the_largest_moments_within_atomic_spheres_μB": {"Mo": 1.12}}, "structure": {"cell": {"a": 6.356, "c": 11.665}, "sites": [["Cs", "2b", 0, 0, 0], ["K", "2c", "1/3", "2/3", 0.25], ["Mo", "2d", "2/3", "1/3", 0.25], ["F", "12i", 0.0777, 0.4163, 0.6525]], "relaxed_in": "r²SCAN+U (U = 2.7 eV on Mo)", "starting_structure": "a calculated one from the Alexandria database"}, "ground_state": {"method": "r²SCAN+U", "program": "dft", "energy_above_hull_meV_per_atom": 40, "band_gap_eV": 1.95, "magnetic_order": "ferromagnetic", "kind_of_order_is_decided_in_this_method": false}, "notes_on_the_results": {"notes": ["Both edges belong to the majority spin.", "The remaining notes are on the crystal's structure and ground state.", "The magnetic order is undecided, since the lowest states are too close to rank with confidence."]}, "run_times": {"this_property": ["HSE06 single point with band energies (18 atoms, 32 k-points, bands at 2 k-points, spin-polarised): 73 s on 16 vCPUs (Intel Xeon).", "HSE06 single point with band energies (18 atoms, 32 k-points, bands at 2 k-points, spin-polarised): 59 s on 32 vCPUs (Intel Xeon).", "PBEsol+U single point, 2 runs (18 atoms, 12 k-points, spin-polarised): 13 to 16 s each on 4 vCPUs (Intel Xeon).", "PBEsol+U search for the lowest filling of the orbitals (18 atoms, 12 k-points, spin-polarised, light settings): 89 s on 4 vCPUs (Intel Xeon).", "Together these used 59 vCPU-minutes."]}}